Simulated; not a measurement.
{"formula": "La2ZnGa", "space_group": "P4/mmm", "property": "plasma frequency and Fermi velocity", "method": {"name": "r²SCAN", "program": "The DFT code and BoltzTraP2 26.3.1", "known_error": "In our tests on 28 metals, its plasma frequencies missed the measured ones by 13% in the median and were mostly too high, most of all in the magnets Fe and FeSn, at 1.7 and 2.6 times the measured."}, "notes": ["BoltzTraP2 interpolated the bands from 455 irreducible k-points. The sums over the Fermi surface are at 300 K, without spin–orbit coupling. The plasma frequency is Drude's, unscreened. All electrons are taken to have one mean free path λ, which isn't calculated. Correlations that make electrons heavier are left out."], "caution": "The crystal's structure or ground state is in some doubt; see the notes after the results.", "values": {"plasma_frequency_eV": 3.47, "rms_fermi_velocity_1e5_m_per_s": 3.62, "resistivity_times_mean_free_path_1e-16_ohm_m2": 18.4, "lowest_plasma_frequency_eV": 3.24, "highest_plasma_frequency_eV": 3.89, "resistivity_times_mean_free_path_along_best_axis_1e-16_ohm_m2": 16.6, "resistivity_times_mean_free_path_along_worst_axis_1e-16_ohm_m2": 19.5}, "structure": {"cell": {"a": 3.743, "c": 7.631}, "sites": [["La", "2g", 0, 0, 0.2532], ["Zn", "1c", 0.5, 0.5, 0], ["Ga", "1d", 0.5, 0.5, 0.5]], "relaxed_in": "r²SCAN", "starting_structure": "a calculated one from the Alexandria database"}, "ground_state": {"method": "r²SCAN", "program": "dft", "energy_above_hull_meV_per_atom": 41, "magnetic_order": "none"}, "notes_on_the_results": {"notes": ["The plasma frequency is 3.24 eV in the ab plane and 3.89 along c, with a root mean square of 3.47. On their own k-mesh, these sums have 0.94 states per eV and atom at the Fermi level.", "The resistivity times λ is 19.5 × 10⁻¹⁶ Ω m² in the ab plane and 16.6 along c, with a harmonic mean of 18.4.", "The remaining notes are on the crystal's structure and ground state.", "Another structure of this formula, one from the Materials Project in space group Fm-3m, lies 16 meV per atom below the crystal."]}, "run_times": {"this_property": ["r²SCAN single point with band energies, 5 runs (4 atoms, 432 k-points): from 15 s (bands at 192 k-points) to 47 s (bands at 320 k-points) on 4 vCPUs (Intel Xeon), summing to 2.2 min.", "BoltzTraP2, band interpolation and Boltzmann transport, 3 runs (4 atoms): from 6 s (4 bands, 75 irreducible k-points) to 11 s (5 bands, 455 irreducible k-points) on 4 vCPUs (AMD EPYC), summing to 27 s.", "Together these used 11 vCPU-minutes."]}}